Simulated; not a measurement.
{"formula": "CdSe", "space_group": "F-43m", "property": "surface energy and band edges", "of": {"face": "(3 3 1)", "terminations": ["Se, with Cd at 0.35 Å beneath it as cut", "Cd, with Se at 0.35 Å beneath it as cut"]}, "method": {"name": "r²SCAN+rVV10 on a slab", "program": "dft"}, "notes": ["The cut breaks 7.4 Cd–Se (2.64 Å) bonds per nm², for the two new faces together.", "The slab's two sides differ, so its energy and stress are their means, and any pair of numbers is in the order of the terminations.", "The slab is bare and stoichiometric. A learned potential (PET-OMat) chose its cut."], "caution": "Some of these results are doubtful; see the notes after them.", "values": {"mean_surface_energy_J_per_m2": null, "ionisation_energy_eV": null, "electron_affinity_eV": null}, "structure": {"cell": {"a": 6.102}, "sites": [["Cd", "4a", 0, 0, 0], ["Se", "4c", 0.25, 0.25, 0.25]], "relaxed_in": "r²SCAN+rVV10", "starting_structure": "a calculated one from the Materials Project", "slab": {"atoms": 30, "thickness_A": 21.0, "surface_cell": {"a": 4.31, "b": 9.65, "gamma": 77.1}}}, "ground_state": {"method": "r²SCAN+rVV10", "program": "dft", "energy_above_hull_meV_per_atom": 0, "magnetic_order": "none"}, "notes_on_the_results": {"notes": ["As cut, the slab seems to have an electric field inside, from a polar cut or from charge that passes between its sides, and it wasn't relaxed. Another termination of this face needn't have one. Such a field tilts a slab's levels, and makes its energy depend on its thickness. So its figures are unreliable, and none is given as a value.", "The remaining notes are on the crystal's structure and ground state.", "At its size, the gap in r²SCAN+rVV10 is typically 20 to 40% too narrow, by our tests, and can be under half the real one."], "on_the_method": {"known_error": "None applies, since it gives no value."}}, "run_times": {"this_property": ["The learned potential PET-OMat, screening and relaxations of candidate slabs, 4 runs (at most 128 atoms): from 20 s (1 face) to 1.7 min (7 faces) on 16 vCPUs (AMD EPYC), summing to 4.2 min.", "r²SCAN+rVV10 relaxation in a fixed cell, 4 runs (cell with vacuum): from 38 s (14 atoms, 12 k-points, 4 steps) to 2.0 min (20 atoms, 12 k-points, 5 steps) on 16 vCPUs, summing to 4.8 min.", "r²SCAN+rVV10 single point, 10 runs: from 5 s (2 atoms, 240 k-points) to 2.7 min (20 atoms, 20 k-points, cell with vacuum) on 4 vCPUs, summing to 7.2 min.", "r²SCAN+rVV10 single point, 9 runs: from 26 s (2 atoms, 3,666 k-points) to 8.2 min (30 atoms, 78 k-points, cell with vacuum) on 16 vCPUs, summing to 22 min.", "r²SCAN+rVV10 single point (72 atoms, 42 k-points, cell with vacuum): 8.1 min on 32 vCPUs (AMD EPYC).", "r²SCAN+rVV10 single point with band energies, 2 runs (cell with vacuum): 61 s (28 atoms, 16 k-points, bands at 16 k-points) and 62 s (20 atoms, 20 k-points, bands at 26 k-points) on 16 vCPUs (AMD EPYC).", "r²SCAN+rVV10 single point with band energies, 2 runs (2 atoms, bands at 1 k-point): 2 s (7×7×7 k-mesh) and 2 s (5×5×5 k-mesh) on 4 vCPUs.", "HSE06 single point with band energies (2 atoms, 7×7×7 k-mesh, bands at 1 k-point): 20 s on 16 vCPUs (Intel Xeon).", "HSE06 single point, 2 runs (cell with vacuum): 2.0 min (14 atoms, 6 k-points) and 2.4 min (20 atoms, 4 k-points) on 16 vCPUs (AMD EPYC).", "Together these used 15 vCPU-hours.", "These runs were for 5 cuts of its faces together."]}}